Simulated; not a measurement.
{"what": "Modifying a surface, as before an etch: added HF, on fluorinated anatase TiO₂(101), with 5.2 terminal F and 5.2 bridging F per nm²", "coverage": "4 HF molecules in the cell, which is 3.4 per nm², or 2/3 for each (1×1) cell of the unreconstructed face", "series": "The coverage changes, through 1, 2, 4, 6 and 8 in the cell.", "method": "Plane-wave PAW DFT in our DFT code, with a smooth cutoff centred on 570 eV, a Γ-centred 2×2 mesh, a dipole correction, and Gaussian smearing of 0.02 eV, extrapolated to zero. Slabs and gases were relaxed in r²SCAN+rVV10. RPBE, rev-vdW-DF2 and HSE06 are single points on the r²SCAN+rVV10 structures and lattice, and of those only rev-vdW-DF2 has dispersion. The cell keeps the untreated lattice, so a modified layer can be strained. Energies have no zero-point, thermal or spin–orbit terms, and none is a barrier. Each slab's energy had a search for lower electronic states, spin-polarised ones included (a lighter one in HSE06). Each gas is the lowest of a few shapes, in each functional's own lowest spin, which needn't be the measured ground state.", "starting_surface": "Ti₄₈F₂₄O₈₄, over 116.0 Å². The slab was cut from the bulk crystal, with 4 corrugated layers, of which the lowest is held. Some of the top layer's O were each exchanged for two F, at places that were sought with the learned potential PET-MAD and ranked in r²SCAN+rVV10. Its back has the same ending, which is held too.", "search": "Basin hopping with short anneals, on the learned potentials PET-MAD-XS and PET-MAD-S (1.6), which have no spin, tried 7,127 structures, with the added atoms on the surface, in its bonds and beneath it. From the lowest, 200 more were tried on another learned potential. The surface's own atoms could move, but none was added or lost. A structure didn't count if a molecule had come off (but for a hydride that hydrogen bonds hold), if two like added atoms had bonded, if one lay among the held atoms, or if it stood over 6 Å above the starting top. DFT calculated 20 of them and relaxed 15, with PET-MAD-S choosing the optimiser's steps. The lowest in this cell needn't be the real surface's form, nor one that it can reach.", "known_errors": "This surface's values haven't been checked against measurements. On elemental metals, r²SCAN+rVV10 overbound 14 measured adatoms by a mean 12% of their bonds (0.41 eV), and RPBE erred by 5%. Against nine measured enthalpies of reactions among main-group gases, the bare electronic energies were off by a mean 2% (0.16 eV) in r²SCAN+rVV10, 8% in RPBE, 5% in rev-vdW-DF2 and 2% in HSE06. Against four of tungsten's fluorides, which also lack spin–orbit coupling, r²SCAN+rVV10 overbound by a mean 7% (0.9 eV). Removal energies haven't been checked against measurements, and aren't etch rates. They can jump by several eV between coverages, with how well the hole heals. Of about 1,600 whose remaining atoms another calculation also reached, a fifth were over 10% lower with the rest in its lowest known form. RPBE's removal energies can be far below the others'. In one test each on Si, TiN and HfO₂, relaxing the slabs in RPBE at its own volume raised them by 1, 5 and 19% (up to 0.65 eV), which closed under a fifth of that difference. A second search, twice as hard and from another seed, ended over 0.05 eV a cell above or below the first in 3 of 78 plain overlayers, and in 33 of 76 rebuilt layers. Those 33 differed by a median 3% of the mean reaction energy (0.04 eV), and four by over 10%. On the same structures and one k-point, VASP differed from our DFT code by a mean 0.7% in both 173 reaction energies (0.01 eV) and 100 removal energies (0.03 eV). Lower structures can still have been missed. A rebuilt layer's shift of levels depends on the structure that its search ended in, which all the methods share. In 76 such layers a second search moved it by a mean 22% (0.24 eV) in r²SCAN+rVV10, and by up to 2 eV, with a change of sign. It moved 78 plain overlayers' shifts by a mean 4%, and seven of those by 0.05 to 0.5 eV.", "lowest_structure_in_r²SCAN+rVV10": "Back bonds broken in the cell: 5. Added atoms that lie beneath a neighbour, other than H on N, O or a halogen: 0. Atoms other than H, N, O, S and halogens that lie over 1.2 Å from the starting places that they best match: 1 Ti (up to 3.0 Å; 1 lifted by over 1.5 Å, and at most 2.7). Still whole: 0 of the 4 HF. Formed, and still on the surface: 1 H₂O (1 bonded to an atom of the surface).", "reaction_energies_eV (negative is downhill)": [{"reaction": "HF(g) → HF(surface, split or whole)", "mean_from_the_starting_surface": {"r²SCAN+rVV10": -0.81, "RPBE": -0.5, "rev-vdW-DF2": -0.7, "HSE06": -0.63}, "methods_on_its_sign": "they agree", "mean_from_2_to_4_in_the_cell": {"r²SCAN+rVV10": -1.02, "RPBE": -0.58, "rev-vdW-DF2": -0.9, "HSE06": -0.8}}], "taking_off_an_atom": {"about": "The energy to take one atom of the surface into the gas, alone or with ligands from within 5 Å. PET-MAD-S ranked up to 12 unlike atoms that have enough within that reach, mostly with only their own and the nearest others, and DFT relaxed what the easiest of those left behind. That had no further search, so each value is an upper bound on its reaction's energy in this cell. A lone atom was taken from a modified site. Bonds and moves are net changes, since a like atom can drop into the hole. Only these products were tried.", "from_this_surface": [{"leaves_as": "TiF₄(g)", "its_unpaired_electrons_in_r²SCAN+rVV10": 0, "energy_eV": {"r²SCAN+rVV10": 3.13, "RPBE": 0.71, "rev-vdW-DF2": 2.39, "HSE06": 2.09}, "methods_on_the_sign": "they agree", "bonds_cut": {"Ti–O": 4, "Ti–F": 3}, "its_ligands": "It had 2 of its 4 ligands, and took 2 from other atoms.", "atoms_tried": 3, "largest_move_of_the_rest_Å": 1.4}, {"leaves_as": "H₂O(g)", "its_unpaired_electrons_in_r²SCAN+rVV10": 0, "energy_eV": {"r²SCAN+rVV10": 1.29, "RPBE": 0.45, "rev-vdW-DF2": 1.06, "HSE06": 0.93}, "methods_on_the_sign": "they agree", "bonds_cut": {"Ti–O": 1}, "its_ligands": "It had 2 of its 2 ligands already.", "atoms_tried": 1, "largest_move_of_the_rest_Å": 0.98}]}, "the_modified_layer": {"about": "All in r²SCAN+rVV10, as means over each group. For the surface's own atoms, two numbers are the values before and after the modification. Bonds are judged by distance. A back bond joins two of the starting surface's atoms, other than H and terminal groups, and counts as broken once it's 25% longer or another atom has gone into it. ICOHP (more negative for a stronger covalent bond, and not a bond energy) and the bond order ICOBI come from our DFT code's own, still provisional projection, and compare only between bonds of the same elements. Bader's charges are left out where their basins are in doubt. Löwdin's depend on the projection, and show only trends.", "added_atoms": [{"atoms": "3 F, bonded to 1 Ti", "height_over_those_Å": 0.35, "Bader_charge_e": -0.62, "Löwdin_charge_e": -0.42, "F–Ti": {"length_Å": 1.778, "range_Å": [1.74, 1.8], "ICOHP_eV": -5.86, "ICOBI": 0.87}}, {"atoms": "1 F, bonded to 2 Ti", "height_over_those_Å": 0.21, "Bader_charge_e": -0.73, "Löwdin_charge_e": -0.48, "F–Ti": {"length_Å": 1.974, "ICOHP_eV": -3.34, "ICOBI": 0.38}}, {"atoms": "4 H, bonded to 1 O", "height_over_those_Å": 0.17, "Bader_charge_e": 0.67, "Löwdin_charge_e": 0.43, "H–O": {"length_Å": 0.983, "ICOHP_eV": -9.25, "ICOBI": 0.71}}], "lowest_and_highest_added_atom_over_the_starting_top_Å": [-2.56, 2.6], "mean_distance_to_the_nearest_like_added_atom_Å": {"H": 2.01, "F": 3.36}, "the_surface's_atoms": [{"atoms": "2 O, bonded to 1 H of the added atoms", "rise_Å": 0.15, "Bader_charge_e": [-1.18, -1.22], "change_of_Löwdin_charge_e": 0.03, "back_bonds_an_atom": {"before": 3.0, "kept": 2.0, "broken": 1.0}, "kept_back_bonds": {"to": "Ti", "length_Å": [1.963, 1.968], "ICOHP_eV": [-3.98, -3.87], "ICOBI": [0.591, 0.573]}}, {"atoms": "1 lifted O, bonded to 2 H of the added atoms", "rise_Å": 4.07, "Bader_charge_e": [-1.18, -1.2], "change_of_Löwdin_charge_e": 0.07, "back_bonds_an_atom": {"before": 3.0, "kept": 1.0, "broken": 2.0}, "kept_back_bonds": {"to": "Ti", "length_Å": [1.966, 2.076], "ICOHP_eV": [-3.85, -2.9], "ICOBI": [0.589, 0.415]}}, {"atoms": "2 Ti, bonded to 1 F of the added atoms", "rise_Å": -0.01, "Bader_charge_e": [2.38, 2.41], "change_of_Löwdin_charge_e": 0.05, "back_bonds_an_atom": {"before": 6.0, "kept": 5.0, "broken": 1.0}, "kept_back_bonds": {"to": "F, O", "length_Å": [1.944, 1.921], "ICOHP_eV": [-4.16, -4.42], "ICOBI": [0.604, 0.656]}}, {"atoms": "1 lifted Ti, bonded to 3 F of the added atoms", "rise_Å": 2.72, "Bader_charge_e": [2.42, 2.48], "change_of_Löwdin_charge_e": 0.11, "back_bonds_an_atom": {"before": 5.0, "kept": 2.0, "broken": 3.0}, "kept_back_bonds": {"to": "F, O", "length_Å": [1.979, 2.138], "ICOHP_eV": [-3.52, -2.32], "ICOBI": [0.489, 0.294]}}], "broken_back_bonds_in_the_cell": 5}, "levels_eV": {"about": "The edges are the highest filled and lowest empty levels on the mesh, from the vacuum over the top face. The whole slab's are often states of its untreated back, so the upper half's take only levels with a third or more of their weight above about the starting slab's middle, and can jump by 1 eV or more as a level crosses that share. They are a thin slab's, which may be surface states, and aren't the bulk's ionisation energy or electron affinity.", "edges": {"r²SCAN+rVV10": {"before": {"whole_slab": [-9.61, -6.77], "upper_half": [-9.61, -6.77]}, "after": {"whole_slab": [-9.44, -6.6], "upper_half": [-9.44, -6.6]}}, "HSE06": {"before": {"whole_slab": [-10.49, -6.5], "upper_half": [-10.49, -6.5]}, "after": {"whole_slab": [-10.31, -6.33], "upper_half": [-10.31, -6.33]}}}, "rise_of_the_vacuum_level_over_the_held_atoms'_potential": {"r²SCAN+rVV10": -0.17, "RPBE": -0.16, "rev-vdW-DF2": -0.17, "HSE06": -0.18}}, "other_structures": {"others_that_r²SCAN+rVV10_relaxed_to_within_0.01_to_0.2_eV_a_cell": 4, "some_with_other_sites_or_bonds (which needn't be the next lowest)": [{"r²SCAN+rVV10_energy_above_this_one_eV_a_cell": 1.51, "added_atoms": "4 H bonded to 1 F; 3 F bonded to 1 H; 1 F bonded to 1 H and 1 Ti. Broken bonds of the surface's own: 0."}]}, "structure": {"about": "Relaxed in r²SCAN+rVV10, in Cartesian Å, and without its 96 deepest atoms.", "cell": [[11.325, 0.0, 0.0], [0.0, 10.247, 0.0], [0.0, 0.0, 35.0]], "added": ["F 5.65 1.63 19.63", "H 4.87 4.85 18.23", "H 6.43 4.85 18.23", "F 3.90 2.63 17.79", "F 7.41 2.63 17.79", "H 6.88 0.81 15.88", "H 4.43 0.81 15.88", "F 5.65 9.21 14.46"], "others": ["O 5.65 4.37 18.57", "Ti 5.65 2.36 18.05", "F 9.53 0.61 17.07", "F 1.78 0.61 17.07", "F 11.32 5.74 17.03", "F 3.84 5.74 17.01", "F 7.47 5.74 17.01", "F 5.65 0.84 16.93", "F 5.65 3.29 16.06", "F 1.82 2.94 15.93", "F 9.49 2.94 15.93", "F 7.58 8.06 15.90", "F 3.73 8.06 15.90", "F 11.32 8.07 15.89", "Ti 1.84 1.07 15.39", "Ti 9.47 1.07 15.39", "Ti 11.32 6.15 15.33", "Ti 3.80 6.16 15.27", "Ti 7.51 6.16 15.27", "O 3.74 0.63 15.19", "O 7.57 0.63 15.19", "O 1.88 5.86 15.06", "O 9.43 5.86 15.06", "O 11.32 0.75 15.05", "O 5.65 5.95 14.99", "O 11.32 4.38 14.49", "O 7.54 4.38 14.48", "O 3.77 4.38 14.48", "O 9.44 9.53 14.45", "O 1.87 9.53 14.45", "Ti 5.65 3.90 14.30", "Ti 9.42 4.05 14.26", "Ti 1.88 4.05 14.26", "Ti 7.62 9.14 14.25", "Ti 3.69 9.14 14.25", "Ti 11.32 9.13 14.22", "O 9.39 2.18 13.64", "O 1.92 2.18 13.64", "O 7.61 7.32 13.61", "O 3.70 7.32 13.61", "O 11.32 7.32 13.60", "O 5.65 2.23 13.60", "O 7.51 9.49 12.45", "O 3.80 9.49 12.45", "O 1.87 4.35 12.43", "O 9.44 4.35 12.43", "O 5.65 4.38 12.42", "O 11.32 9.47 12.41", "Ti 5.65 2.49 11.79", "Ti 9.42 2.45 11.77", "Ti 1.88 2.45 11.77", "Ti 3.77 7.59 11.72", "Ti 7.54 7.59 11.72", "Ti 11.32 7.58 11.72", "O 5.65 7.25 11.57", "O 11.32 2.11 11.57", "O 7.54 2.13 11.54", "O 3.77 2.13 11.54", "O 9.43 7.24 11.53", "O 1.88 7.24 11.53"]}, "run_times": ["r²SCAN+rVV10 relaxation of the starting surface in our DFT code, with other functionals' single points (156 atoms): 939 s on 16 vCPUs (AMD EPYC).", "r²SCAN+rVV10 relaxations of a gas in our DFT code, with other functionals' single points, 3 runs (2 to 5 atoms): 167 to 1,851 s each on 8 vCPUs (AMD EPYC).", "relaxations with the treatment undone, on the learned potential PET-MAD-S (1.6): 52 s on 16 vCPUs (AMD EPYC).", "HSE06 single points in our DFT code, from r²SCAN+rVV10's states, 2 runs (156 to 164 atoms): 67 to 167 s each on one H100.", "basin hopping on the learned potentials PET-MAD-XS and PET-MAD-S (1.6), 2 runs (164 atoms): 3,696 to 7,158 s each on 16 vCPUs (Intel Xeon).", "random changes to structures, with no calculation: 13 s on 4 vCPUs (AMD EPYC).", "relaxations with a learned potential, and not DFT (164 atoms): 58 s on one shared H100.", "r²SCAN+rVV10 relaxations of a coverage's candidates in our DFT code, with other functionals' single points (164 atoms): 4,393 s on 16 vCPUs (AMD EPYC).", "r²SCAN+rVV10 relaxations of the surfaces that products leave behind, in our DFT code, with other functionals' single points (161 atoms): 3,460 s on 16 vCPUs (AMD EPYC 9755)."]}